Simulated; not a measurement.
{"layers_of": "I", "formula": "I", "series": "Only the coverage changes.", "face": "tetragonal MoSi₂(112)", "about": "Part of a network of reactions for the thermal atomic layer deposition of MoSi2 on itself. The slab was cut from the crystal at rev-vdW-DF2's lattice (a = 3.215, c = 7.867 Å), and is 8.3 Å thick, with its lowest 57% of atoms held and Si outermost. In rev-vdW-DF2 it had the lowest surface energy of 19 endings of 9 low-index faces that aren't polar, each in its smallest cell, at chemical potentials midway between those of the film's equilibria with its two neighbouring solids. In rev-vdW-DF2's tests of this slab with Cl, CO and an adatom, a finer k-mesh than the energies' moved an energy of adsorption by up to 0.02 eV (1.8%), a wider cell (where the site was the same) by 0.03 eV (2.3%), and more held layers by 0.09 eV (7.4%), where the percentages are of those energies' mean size. Its outer atoms shift off their symmetric places, in patterns that lie within 0.02 eV a cell of one another. The film is taken to be this form of the crystal, though it may grow in another, or be amorphous.", "method": "Plane-wave PAW DFT in our DFT code. rev-vdW-DF2 made the structures and vibrations, from starts that learned potentials proposed, and r²SCAN+rVV10, optB88-vdW and RPBE are single points on those structures. optB88-vdW is close kin to rev-vdW-DF2, so their agreement shows little. RPBE has no dispersion, so it binds large fragments too weakly, to the slab and to each other. A star marks what is adsorbed. Energies are electronic, with no zero-point energy unless they say so. PET-MAD ran with D3 dispersion. The slab is Mo24Si60, with its lowest 48 atoms held, in a cell of 1.24 nm² by 25 Å, with a dipole correction. Its k-mesh is 2×2 shifted for structures and 3×3 for energies, which are extrapolated from a Gaussian smearing of 0.2 eV. Each energy had a search for lower electronic states. rev-vdW-DF2's also tested for a magnet, and the other methods have spin only where it found one. Each layer is the lowest that was found with every copy whole and touching the slab, and with no atom of the slab over about 1.8 Å from its site. It has to repeat with the cell, so an order that doesn't fit is missed. Copies may not come within bonding distance, of about 1.25 single bonds, except by metal, Si or B atoms, or as bare P. Nothing here tests a layer against breaking up, or against a compound of the film.", "known_errors": ["Against 9 binding energies of H, O and small molecules on Ru, Rh and Ir, derived from measurements, the mean absolute error was 0.33 eV (29% of the mean size) in rev-vdW-DF2, 0.49 (43%) in r²SCAN+rVV10, 0.33 (29%) in optB88-vdW and 0.29 (25%) in RPBE. In rev-vdW-DF2, all of them were too strong. RPBE's error is mostly that of NH₃ and two alkanes, which it binds too weakly or not at all. In rev-vdW-DF2, 7 differences between them of over 0.2 eV (0.61 on average) were 25% off, and 100% had the right sign. So rev-vdW-DF2 missed our pass mark (0.2 eV and 25%, with differences under 50% off and 85% right in sign). Trends between faces are barely tested. No measured case had a halogen, a precursor or a large ligand, or was on Mo or a compound.", "Against the 7 densest layers seen in vacuum on Ru and Rh, the mean absolute error was 0.10 of a layer (17% of the mean size) in rev-vdW-DF2, 0.14 (23%) in r²SCAN+rVV10, 0.10 (17%) in optB88-vdW and 0.08 (14%) in RPBE. Ours end where one more molecule binds by under 30 kT, partly at assumed temperatures, and Cl's and Br's were 56% and 31% too dense in rev-vdW-DF2, though slow sticking may limit the measured ones. Against 2 measured falls of binding with coverage on Ru, the mean absolute error was 0.18 eV (41% of the mean size) in rev-vdW-DF2, 0.15 (34%) in r²SCAN+rVV10, 0.18 (40%) in optB88-vdW and 0.07 (16%) in RPBE. So rev-vdW-DF2 met our pass mark (20% in the layers, and 0.2 eV and 50% in the falls). No measured case was of a large ligand, or on Mo or a compound.", "For 42 random fragments and faces, a search twice as long from another seed differed by 0.010 eV a copy on average over 216 counts (4% of their mean change with coverage), and 0.24 at worst, where no atom of the slab had moved by over 0.8 Å. Where one had, it was 0.037 eV a copy on average over 69 counts (11% of their mean change with coverage), and 0.23 at worst.", "In 54 random cases with no spin in the narrower cells, VASP's r²SCAN+rVV10 gave the changes in a copy's mean energy with coverage within 0.011 eV of this program's on average (2.4% of their mean size), and 0.05 eV at worst."], "search": "At each count the learned potential PET-MAD began 64 to 96 relaxations, of ordered and random arrangements and of changes to the lowest. Another learned potential also ranked the lowest, with short anneals. DFT relaxed up to 4 of each count, and a lower one may exist.", "reaction": "½ I2(g) → I*", "how_to_read": "A further copy's energy is the mean for those added since the row before. Structures have z from the clean slab's highest atom. Only the last listed copy vibrates, with everything else still, and it needn't be a typical one.", "clean_face_in_rev-vdW-DF2": {"sides_Å": [[12.86, 0.0], [-3.22, 9.64]], "repeats_of_its_smallest_cell": 6, "work_function_eV": 4.58, "highest_atoms_Å": "Si 4.80 4.79 -1.60; Si 8.02 1.57 -1.60; Si 11.23 4.79 -1.60; Si 1.59 1.57 -1.60; Si 1.59 8.00 -1.60; Si 8.01 8.00 -1.60; Mo 7.24 4.02 -1.16; Mo 10.45 0.81 -1.16; Mo 0.81 4.02 -1.16; Mo 4.02 0.81 -1.16; Mo 4.02 7.24 -1.16; Mo -2.41 7.24 -1.16; Si 6.43 6.37 -0.47; Si 9.65 3.15 -0.47; Si 0.00 6.37 -0.47; Si 3.22 3.15 -0.47; Si 3.21 9.58 -0.47; Si 9.64 9.58 -0.47; Si 5.81 2.31 0.00; Si 5.81 8.74 0.00; Si -0.62 2.31 0.00; Si -0.62 8.74 0.00; Si 2.60 5.52 0.00; Si 9.03 5.52 0.00"}, "layers": [{"copies": 1, "per_nm²": 0.8, "each_further_copy_eV": {"rev-vdW-DF2": -1.6, "r²SCAN+rVV10": -1.75, "optB88-vdW": -1.63, "RPBE": -1.32, "range": "0.43 eV, 27% of their mean size (0.15 eV without RPBE)", "signs": "agree"}, "in_rev-vdW-DF2": {"copies_by_their_bonds": {"I to 1 Si": 1}, "bonds_to_the_slab_Å": {"I–Si": "2.52"}, "mean_bader_charge_e": -0.46, "work_function_eV": 4.85, "largest_move_of_a_slab_atom_Å": 0.11, "the_last_copy's_wavenumbers_cm-1": "28 31 132", "structure_Å": "I 2.59 5.60 2.63"}}, {"copies": 2, "per_nm²": 1.6, "each_further_copy_eV": {"rev-vdW-DF2": -1.55, "r²SCAN+rVV10": -1.67, "optB88-vdW": -1.59, "RPBE": -1.28, "range": "0.39 eV, 26% of their mean size (0.12 eV without RPBE)", "signs": "agree"}, "mean_of_all_copies_eV": {"rev-vdW-DF2": -1.57, "r²SCAN+rVV10": -1.71, "optB88-vdW": -1.61, "RPBE": -1.3}, "in_rev-vdW-DF2": {"copies_by_their_bonds": {"I to 1 Si": 2}, "bonds_to_the_slab_Å": {"I–Si": "2.51"}, "to_the_nearest_other_copy_Å": "6.43", "mean_bader_charge_e": -0.45, "work_function_eV": 5.05, "largest_move_of_a_slab_atom_Å": 0.11, "the_last_copy's_wavenumbers_cm-1": "27 30 134", "structure_Å": "I -0.62 2.41 2.62; I 5.81 2.41 2.62"}}, {"copies": 4, "per_nm²": 3.2, "each_further_copy_eV": {"rev-vdW-DF2": -1.47, "r²SCAN+rVV10": -1.55, "optB88-vdW": -1.51, "RPBE": -1.13, "range": "0.42 eV, 30% of their mean size (0.08 eV without RPBE)", "signs": "agree"}, "mean_of_all_copies_eV": {"rev-vdW-DF2": -1.52, "r²SCAN+rVV10": -1.63, "optB88-vdW": -1.56, "RPBE": -1.21}, "in_rev-vdW-DF2": {"copies_by_their_bonds": {"I to 1 Si": 4}, "bonds_to_the_slab_Å": {"I–Si": "2.50"}, "to_the_nearest_other_copy_Å": "4.62", "mean_bader_charge_e": -0.43, "work_function_eV": 5.29, "largest_move_of_a_slab_atom_Å": 0.18, "the_last_copy's_wavenumbers_cm-1": "30 32 135", "structure_Å": "I 2.55 5.60 2.63; I 8.99 5.60 2.63; I 5.73 8.95 2.61; I -0.69 8.95 2.61"}}, {"copies": 6, "per_nm²": 4.8, "each_further_copy_eV": {"rev-vdW-DF2": -1.36, "r²SCAN+rVV10": -1.43, "optB88-vdW": -1.41, "RPBE": -0.92, "range": "0.51 eV, 40% of their mean size (0.07 eV without RPBE)", "signs": "agree"}, "mean_of_all_copies_eV": {"rev-vdW-DF2": -1.47, "r²SCAN+rVV10": -1.56, "optB88-vdW": -1.51, "RPBE": -1.12}, "in_rev-vdW-DF2": {"copies_by_their_bonds": {"I to 1 Si": 6}, "bonds_to_the_slab_Å": {"I–Si": "2.49"}, "to_the_nearest_other_copy_Å": "4.54", "mean_bader_charge_e": -0.41, "work_function_eV": 5.38, "largest_move_of_a_slab_atom_Å": 0.26, "the_last_copy's_wavenumbers_cm-1": "33 35 136", "structure_Å": "I -0.73 2.50 2.62; I 5.70 8.92 2.62; I -0.73 8.92 2.62; I 2.49 5.71 2.62; I 8.92 5.71 2.62; I 5.70 2.50 2.62"}}, {"copies": 7, "per_nm²": 5.6, "mean_of_all_copies_eV": {"rev-vdW-DF2": -1.36, "r²SCAN+rVV10": -1.46, "optB88-vdW": -1.4, "RPBE": -0.94}, "in_rev-vdW-DF2": {"copies_by_their_bonds": {"I to 1 Si": 6, "I to 1 Mo and 2 Si": 1}, "bonds_to_the_slab_Å": {"I–Mo": "2.92", "I–Si": "2.49 to 3.05"}, "to_the_nearest_other_copy_Å": "3.73 to 4.35", "mean_bader_charge_e": -0.4, "work_function_eV": 5.22, "largest_move_of_a_slab_atom_Å": 1.03, "the_last_copy_is_bonded": "I to 1 Si", "the_last_copy's_wavenumbers_cm-1": "44 53 134", "structure_Å": "I 6.05 8.71 2.61; I 0.67 5.35 1.41; I -0.85 8.99 2.66; I 6.20 1.78 2.61; I 9.02 5.53 2.64; I -0.81 2.16 2.66; I 4.26 5.13 2.77"}}, {"copies": 8, "per_nm²": 6.5, "mean_of_all_copies_eV": {"rev-vdW-DF2": -1.27, "r²SCAN+rVV10": -1.37, "optB88-vdW": -1.3, "RPBE": -0.78}, "in_rev-vdW-DF2": {"copies_by_their_bonds": {"I to 1 Si": 6, "I to 1 Mo and 1 Si": 2}, "bonds_to_the_slab_Å": {"I–Mo": "2.88", "I–Si": "2.50 to 2.59"}, "to_the_nearest_other_copy_Å": "3.54 to 4.19", "mean_bader_charge_e": -0.38, "work_function_eV": 5.12, "largest_move_of_a_slab_atom_Å": 0.91, "the_last_copy_is_bonded": "I to 1 Mo and 1 Si", "the_last_copy's_wavenumbers_cm-1": "79 106 144", "structure_Å": "I 5.33 8.45 2.66; I 0.12 8.42 2.60; I 0.34 3.30 1.64; I 5.78 2.28 2.63; I 3.00 5.42 2.63; I 8.76 5.35 2.68; I 9.17 9.15 2.72; I 9.82 1.92 1.49"}}, {"copies": 9, "per_nm²": 7.3, "mean_of_all_copies_eV": {"rev-vdW-DF2": -1.21, "r²SCAN+rVV10": -1.31, "optB88-vdW": -1.23, "RPBE": -0.67}, "in_rev-vdW-DF2": {"copies_by_their_bonds": {"I to 1 Si": 6, "I to 1 Mo and 1 Si": 2, "I to 1 Mo and 2 Si": 1}, "bonds_to_the_slab_Å": {"I–Mo": "2.89 to 2.93", "I–Si": "2.49 to 3.06"}, "to_the_nearest_other_copy_Å": "3.49 to 3.92", "mean_bader_charge_e": -0.37, "work_function_eV": 4.92, "largest_move_of_a_slab_atom_Å": 1.18, "the_last_copy_is_bonded": "I to 1 Mo and 1 Si", "the_last_copy's_wavenumbers_cm-1": "62 95 136", "structure_Å": "I 4.00 2.12 1.41; I 3.45 8.33 1.55; I 5.71 5.60 2.72; I 7.62 2.12 2.86; I -0.73 8.64 2.67; I -0.42 2.28 2.66; I 1.84 5.33 2.66; I 9.63 5.53 2.60; I 10.28 -0.26 1.64"}}, {"copies": 10, "per_nm²": 8.1, "mean_of_all_copies_eV": {"rev-vdW-DF2": -1.09, "r²SCAN+rVV10": -1.19, "optB88-vdW": -1.11, "RPBE": -0.51}, "in_rev-vdW-DF2": {"copies_by_their_bonds": {"I to 1 Si": 6, "I to 1 Mo and 1 Si": 4}, "bonds_to_the_slab_Å": {"I–Mo": "2.86 to 2.91", "I–Si": "2.52 to 2.60"}, "to_the_nearest_other_copy_Å": "3.65 to 3.72", "mean_bader_charge_e": -0.34, "work_function_eV": 4.94, "largest_move_of_a_slab_atom_Å": 0.87, "the_last_copy_is_bonded": "I to 1 Mo and 1 Si", "the_last_copy's_wavenumbers_cm-1": "78 102 127", "structure_Å": "I 3.10 6.77 1.53; I 9.41 2.98 2.76; I -0.06 4.85 1.58; I -0.29 8.58 2.70; I 6.14 8.58 2.70; I 2.99 2.98 2.76; I 9.54 6.77 1.53; I 2.95 10.86 2.54; I 12.60 1.22 2.54; I 6.37 4.85 1.58"}}, {"copies": 11, "per_nm²": 8.9, "mean_of_all_copies_eV": {"rev-vdW-DF2": -0.9, "r²SCAN+rVV10": -0.98, "optB88-vdW": -0.9, "RPBE": -0.3}, "in_rev-vdW-DF2": {"copies_by_their_bonds": {"I to 1 Si": 6, "I to 1 Mo and 1 Si": 3, "I to 1 Mo and 2 Si": 2}, "bonds_to_the_slab_Å": {"I–Mo": "2.76 to 2.95", "I–Si": "2.53 to 3.05"}, "to_the_nearest_other_copy_Å": "3.38 to 3.63", "mean_bader_charge_e": -0.32, "work_function_eV": 4.92, "largest_move_of_a_slab_atom_Å": 1.53, "the_last_copy_is_bonded": "I to 1 Mo and 1 Si", "the_last_copy's_wavenumbers_cm-1": "84 112 145", "structure_Å": "I 6.50 3.37 1.56; I 3.02 5.21 2.76; I -0.29 1.68 2.76; I 3.03 9.20 2.75; I -0.19 4.80 1.46; I 9.19 7.84 1.47; I 9.50 0.36 1.31; I 9.50 4.64 2.78; I 6.18 6.87 3.22; I -0.43 8.19 2.76; I 3.29 1.73 1.55"}}, {"copies": 12, "per_nm²": 9.7, "mean_of_all_copies_eV": {"rev-vdW-DF2": -0.76, "r²SCAN+rVV10": -0.82, "optB88-vdW": -0.76, "RPBE": -0.15}, "in_rev-vdW-DF2": {"copies_by_their_bonds": {"I to 1 Si": 6, "I to 1 Mo and 2 Si": 4, "I to 1 Mo and 1 Si": 2}, "bonds_to_the_slab_Å": {"I–Mo": "2.87 to 2.90", "I–Si": "2.54 to 2.77"}, "to_the_nearest_other_copy_Å": "3.49 to 3.56", "mean_bader_charge_e": -0.32, "work_function_eV": 4.74, "largest_move_of_a_slab_atom_Å": 1.13, "the_last_copy_is_bonded": "I to 1 Si", "the_last_copy's_wavenumbers_cm-1": "69 76 104", "structure_Å": "I 0.03 5.04 1.50; I -2.21 8.31 1.46; I 10.68 2.03 1.44; I 7.44 8.41 2.99; I 4.25 2.03 1.44; I 3.26 5.19 2.89; I 9.69 5.19 2.89; I 1.01 8.41 2.99; I 7.45 1.90 3.00; I 4.22 8.31 1.46; I 6.46 5.04 1.50; I 1.02 1.89 3.00"}}], "denser_layers": "With 13 copies PET-MAD's relaxations left no such layer: two copies came within bonding distance (32 starts). DFT didn't try that count. So the last row is where the search ended, and a real layer may saturate before or after it.", "whether_the_methods_agree_on_further_copies": {"margin_eV": 0.05, "on_each_member's_sign": {"agree": 4, "disagree": 0}, "on_each_pair's_order": {"agree": 5, "disagree": 0, "too_close_to_tell": 1}}, "doubts": ["Some of these results are doubtful; see the notes after them."], "notes_on_the_results": {"doubts": ["With 7, 8, 9, 10, 11, 12 in the cell, atoms of the slab move by up to 1.5 Å, which the listed structures don't show. So those energies include a lifting of atoms or a rebuilding of the face, which wasn't searched for itself. They can lie several eV a cell above the lowest, so no further copy's energy is listed between such a row and the next."]}, "run_times": ["a search for a fragment's layers with the learned potential PET-MAD (102 atoms): 2,400 s on 16 vCPUs (AMD EPYC).", "anneals by molecular dynamics, and relaxations with a learned potential, and not DFT, 10 runs (85 to 96 atoms): 99 to 137 s each on one shared H100.", "relaxations with a learned potential, and not DFT, 10 runs (85 to 96 atoms): 1 to 2 s each on one shared H100.", "rev-vdW-DF2 relaxation of a slab in our DFT code, 37 runs (84 to 96 atoms): 23 to 277 s each on 16 vCPUs (AMD EPYC).", "rev-vdW-DF2 single point on a slab in our DFT code, with a search for lower electronic states, 12 runs (84 to 96 atoms): 16 to 501 s each on 16 vCPUs (AMD EPYC).", "r²SCAN+rVV10 single point on a slab in our DFT code, with a search for lower electronic states, 11 runs (84 to 96 atoms): 92 to 228 s each on 16 vCPUs (AMD EPYC).", "optB88-vdW single point on a slab in our DFT code, with a search for lower electronic states, 11 runs (84 to 96 atoms): 29 to 78 s each on 16 vCPUs (AMD EPYC).", "RPBE single point on a slab in our DFT code, with a search for lower electronic states, 11 runs (84 to 96 atoms): 41 to 61 s each on 16 vCPUs (AMD EPYC).", "rev-vdW-DF2 force constants of an adsorbate by finite differences in our DFT code, 10 runs (85 to 96 atoms): 95 to 160 s each on 16 vCPUs (AMD EPYC)."]}